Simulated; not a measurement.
{"formula": "K2GaNpCl6", "space_group": "R3", "property": "magnetic ground state among collinear orders", "method": {"name": "r²SCAN+U (U = 1 eV on Np)", "program": "dft", "known_error": "Our tests don't give its error for the magnetic order of a compound of Np or Pu, and it can choose the wrong order, or give one to a crystal that really has none."}, "notes": ["The moments are spins alone, and a site's is that within a sphere whose radius is about 0.4 of its atom's shortest bond.", "The values with spin–orbit coupling rest on a further run, with no atom moved and the spins started along c. All the others leave it out. A small change in an actinide's spin doesn't show that the coupling matters little.", "The moments on neptunium are the spins alone, without the orbital moment, which opposes the spin and is usually as large or larger. The real moments on neptunium, and their order, may be quite different, or they may vanish."], "caution": "Some of these results are doubtful; see the notes after them.", "values": {"magnetic_order": "ferromagnetic", "kind_of_order_is_decided_in_this_method": false, "net_moment_μB_per_formula_unit": 4.0, "magnetisation_T": 0.14, "site_moments_μB": {"Np": 3.7}, "with_spin_orbit": {"sizes_of_spin_moments_μB": {"Np": 3.57}, "net_spin_moment_μB_per_formula_unit": 3.88}, "without_it_on_the_same_k_points": {"sizes_of_spin_moments_μB": {"Np": 3.7}, "net_spin_moment_μB_per_formula_unit": 4.0}, "list_of_orders": [{"order": "spins opposed in none of the Np–Np pairs at 7.64 Å and all at 7.89 Å", "energy_meV_per_magnetic_atom": 0.0}, {"order": "spins opposed in 2/3 of the Np–Np pairs at 7.64 Å and 1/3 at 7.89 Å", "energy_meV_per_magnetic_atom": 0.0}, {"order": "parallel spins", "energy_meV_per_magnetic_atom": 0}, {"order": "spins opposed in 2/3 of the Np–Np pairs at 7.64 Å and 2/3 at 7.89 Å", "energy_meV_per_magnetic_atom": 0.1}]}, "structure": {"cell": {"a": 7.636, "c": 19.636}, "sites": [["K", "3a", 0, 0, 0], ["K", "3a", 0, 0, 0.4925], ["Ga", "3a", 0, 0, 0.2121], ["Np", "3a", 0, 0, 0.7045], ["Cl", "9b", 0.0027, 0.3935, 0.4446], ["Cl", "9b", 0.0695, 0.6986, 0.2816]], "relaxed_in": "r²SCAN+U (U = 1 eV on Np)", "starting_structure": "a calculated one from the Alexandria database"}, "ground_state": {"method": "r²SCAN+U", "program": "dft", "energy_above_hull_meV_per_atom": 104}, "notes_on_the_results": {"notes": ["By their coarse meshes of k-points, the list's energies can be several meV off.", "The magnetic order is undecided, since the lowest states are too close to rank with confidence. One of them has opposed spins and no net moment, and the values are for another. The spins lie 7.6 Å or more apart and hardly couple, so they would be paramagnetic at all but the lowest temperatures.", "This is the lowest state found from four collinear starts. The list's distances and energies, per Np, are from rougher runs with fewer k-points, on the structure relaxed from parallel spins. With the full k-points, and relaxed only where that promised a gain, the best other state lies 0.1 meV per Np higher. The gap depends on the order: in r²SCAN+U and on the same k-points, another state, with opposed spins and no net moment, has a gap that is 0.07 eV wider.", "The electrons with a U may settle in several states, and this is the lowest that a search found in this cell."]}}